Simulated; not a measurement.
{"formula": "GdNb2O6", "space_group": "P-1", "property": "electric field gradients and quadrupole couplings", "method": {"name": "r²SCAN", "program": "dft", "known_error": "In our tests on 74 crystals, none a known magnet or with a U, 83 quadrupole couplings lay typically 10% from the measured ones, but small ones can be far off, and in four salts with nearly degenerate d orbitals Fe's Mössbauer splittings were mostly 1.6 to 3 times too large."}, "notes": ["The gradients are for atoms at rest. Vzz is the tensor's principal value of largest size. A coupling is the size of eQVzz/h, for the isotope's tabulated quadrupole moment Q (Stone, IAEA, INDC(NDS)-0833, 2021). A site's number counts its element's sites in the structure's order.", "Spin–orbit coupling is left out, which can move the gradients at and beside Gd. In our tests it moved some heavy elements' by next to nothing, and Bi's in Bi₂Se₃ by over half.", "The gradient at Gd is less sure than the known error says: in our tests on three metals, Gd's was 0.4 to 1.6 times the measured one.", "The gradients are those of the magnetic state, whose order, uneven filling of the orbitals or slight distortion can give a site a gradient or an asymmetry that the structure's symmetry forbids. Where it makes a site's atoms differ, the largest is given. An NQR line leaves out the hyperfine field of that order, which would split it.", "The remaining notes are on the crystal's structure and ground state.", "r²SCAN can choose the wrong magnetic order, or give one to a crystal that really has none."], "caution": "Some of these results are doubtful; see the notes after them.", "values": {"sites": {"Gd": {"Vzz_1e21_V_per_m2": 16.9, "asymmetry": 0.74, "isotope": "155Gd", "quadrupole_coupling_size_MHz": 518, "highest_NQR_line_MHz": 282}, "Nb1": {"Vzz_1e21_V_per_m2": 4.46, "asymmetry": 0.36, "Vzz_axis": "at 36° to its shortest bond (to O)", "isotope": "93Nb", "quadrupole_coupling_size_MHz": 34.5, "highest_NQR_line_MHz": 5.7}, "Nb2": {"Vzz_1e21_V_per_m2": 8.39, "asymmetry": 0.49, "Vzz_axis": "towards a neighbouring O", "isotope": "93Nb", "quadrupole_coupling_size_MHz": 64.9, "highest_NQR_line_MHz": 10.6}, "O1": {"Vzz_1e21_V_per_m2": 1.98, "asymmetry": 0.65, "isotope": "17O", "quadrupole_coupling_size_MHz": 1.23, "highest_NQR_line_MHz": 0.344}, "O2": {"Vzz_1e21_V_per_m2": -3.1, "asymmetry": 0.65, "isotope": "17O", "quadrupole_coupling_size_MHz": 1.92, "highest_NQR_line_MHz": 0.538}, "O3": {"Vzz_1e21_V_per_m2": -2.41, "asymmetry": 0.8, "isotope": "17O", "quadrupole_coupling_size_MHz": 1.49, "highest_NQR_line_MHz": 0.407}, "O4": {"Vzz_1e21_V_per_m2": -1.31, "asymmetry": 0.54, "isotope": "17O", "quadrupole_coupling_size_MHz": 0.811, "highest_NQR_line_MHz": 0.231}, "O5": {"Vzz_1e21_V_per_m2": -0.7, "asymmetry": 0.37, "isotope": "17O", "quadrupole_coupling_size_MHz": 0.434, "highest_NQR_line_MHz": 0.127}, "O6": {"Vzz_1e21_V_per_m2": 0.87, "asymmetry": 0.25, "isotope": "17O", "quadrupole_coupling_size_MHz": 0.536, "highest_NQR_line_MHz": 0.159}}}, "structure": {"cell": {"a": 5.432, "b": 6.836, "c": 7.71, "alpha": 73.98, "beta": 69.74, "gamma": 69.92}, "sites": [["Gd", "2i", 0.0159, 0.0195, 0.2308], ["Nb", "2i", 0.2538, 0.3673, 0.3477], ["Nb", "2i", 0.2772, 0.3827, 0.8366], ["O", "2i", 0.1387, 0.3869, 0.1217], ["O", "2i", 0.1654, 0.4341, 0.598], ["O", "2i", 0.1891, 0.1127, 0.9099], ["O", "2i", 0.1973, 0.1017, 0.4413], ["O", "2i", 0.3415, 0.6903, 0.2312], ["O", "2i", 0.3658, 0.6944, 0.7435]], "relaxed_in": "r²SCAN", "starting_structure": "a calculated one from the Alexandria database"}, "ground_state": {"method": "r²SCAN", "program": "dft", "energy_above_hull_meV_per_atom": 87, "magnetic_order": "ferromagnetic", "kind_of_order_is_decided_in_this_method": false}, "notes_on_the_results": {"notes": ["By Löwdin's projections, Nb1's d orbitals hold 3.10 electrons, and dxy + dx²−y² − (dxz + dyz)/2 − dz² is +0.01, with z along the axis of Vzz; Nb2's d orbitals hold 3.22 electrons, and dxy + dx²−y² − (dxz + dyz)/2 − dz² is +0.43, with z along the axis of Vzz. These counts move charge from anions to cations, so they compare only between sites with like neighbours, and to about 0.03 electron. A positive imbalance makes Vzz more positive, but uneven p orbitals, which aren't counted, often outweigh it.", "Where the asymmetry is near 1, Vzz's sign and axis say little.", "The remaining notes are on the crystal's structure and ground state.", "The crystal's relaxation began in space group C2/m with 9 atoms in the primitive cell, and didn't keep that symmetry.", "The magnetic order is undecided, since an order that lay near or below parallel spins in rougher runs has no final run on this structure.", "Without a U, the gap in r²SCAN of a compound with moments on an open d shell can be several times too narrow."]}, "run_times": {"this_property": ["r²SCAN single point with electric field gradients (36 atoms, 200 k-points, spin-polarised): 7.0 min on 16 vCPUs (Intel Xeon).", "r²SCAN single point (36 atoms, 200 k-points, spin-polarised): 9.8 min on 16 vCPUs (Intel Xeon).", "Together these used 4.5 vCPU-hours."]}}